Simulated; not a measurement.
{"formula": "AlN", "space_group": "P4_2/mnm", "property": "point defect", "of": {"defect": "N on Al's site"}, "method": {"name": "r²SCAN supercell at one k-point, searched from several starting structures in PBEsol, corrected for its size, and set against HSE06's band edges", "program": "VASP 6.6.1, with our DFT code for the band edges and the permittivity, and pydefect 0.10.1 for the correction"}, "notes": ["Charges from +2 to −4 were calculated, in a supercell of 64 atoms whose images lie 9.7 Å apart. There, at one mean-value k-point, away from Γ, VASP relaxed 31 defect structures with PBEsol, and then, with r²SCAN, the best at each charge that the defect held. A relaxation stops, often at its first step in the second functional, once it is predicted to gain under 4 meV more in the first or 8 meV in the second, and that gain is counted. One that runs out of steps may have up to 50 meV left. The size correction (after Kumagai and Oba) uses a static permittivity of 6.9 to 8.3 by axis.", "N₂ is taken as no richer than at 1000 K and 1 bar, and all else is at 0 K.", "The remaining notes are on the crystal's structure and ground state.", "The gap in r²SCAN is typically 20 to 30% too narrow, by our tests."], "caution": "Some of these results are doubtful; see the notes after them.", "values": {"host_band_gap_eV": 5.2, "stable_charges": [2, 1, 0, -1, -2, -3, -4], "transition_levels": [{"charges": "+2/+1", "above_valence_band_eV": 1.03, "below_conduction_band_eV": 4.17}, {"charges": "+1/0", "above_valence_band_eV": 2.33, "below_conduction_band_eV": 2.87}, {"charges": "0/-1", "above_valence_band_eV": 2.54, "below_conduction_band_eV": 2.67}, {"charges": "-1/-2", "above_valence_band_eV": 3.11, "below_conduction_band_eV": 2.09}, {"charges": "-2/-3", "above_valence_band_eV": 4.14, "below_conduction_band_eV": 1.06}, {"charges": "-3/-4", "above_valence_band_eV": 4.32, "below_conduction_band_eV": 0.88}], "formation_energy_with_fermi_level_at_valence_band_top_eV": {"+2": 5.86, "+1": 6.89, "0": 9.22, "-1": 11.76, "-2": 14.87, "-3": 19.01, "-4": 23.33}, "formation_energy_with_fermi_level_in_mid_gap_eV": 9.16, "growth_for_these_energies": {"favours_the_defect": "most", "chemical_potentials_from_elements_at_0_K_eV": {"N": -1.03, "Al": -2.17}, "in_equilibrium_with": ["N₂ gas at 1000 K and 1 bar"]}, "opposite_growth": {"chemical_potentials_from_elements_at_0_K_eV": {"N": -3.2, "Al": 0.0}, "in_equilibrium_with": ["elemental Al"], "adds_to_formation_energy_eV": 4.33}, "unpaired_electrons": {"+2": 0, "+1": 1, "0": 0, "-1": 1, "-2": 0, "-3": 1, "-4": 0}, "capture_of_a_carrier": {"charge_before": 0, "captures": "electron", "zero_phonon_line_eV": 2.67, "relaxation_energy_eV": 2.66, "mean_phonon_energy_meV": 40, "huang_rhys_factor": 66.2, "classical_barrier_to_nonradiative_capture_eV": 0.0, "emission_peak_if_radiative_eV": null, "emission_width_at_300_K_eV": null}}, "structure": {"cell": {"a": 5.286, "c": 3.1}, "sites": [["Al", "4f", 0.1768, 0.1768, 0], ["N", "4g", 0.1848, 0.8152, 0]], "relaxed_in": "r²SCAN", "starting_structure": "a calculated one from the Open Quantum Materials Database"}, "ground_state": {"method": "r²SCAN", "program": "our DFT code", "energy_above_hull_meV_per_atom": 33, "magnetic_order": "none"}, "notes_on_the_results": {"notes": ["Aligned by the mean electrostatic potential, HSE06's valence-band top lies 0.66 eV below r²SCAN's, and its conduction-band bottom 0.04 eV above r²SCAN's, whose gap is 4.51 eV with the supercell's settings. Unless it is said below, a deep level stays put while those edges move, so its depth changes by that edge's shift.", "At a charge of +2, it has 4 N at 1.53 to 1.58 Å, where Al had 4 N at 1.86 to 1.91 Å. At a charge of +1, with one unpaired electron and 67% of the atoms' spin on one N, it has 3 N at 1.45 Å, where Al had 4 N at 1.86 to 1.91 Å (of which 1 N is now 2.68 Å away), and lies 0.4 Å off the site. At a charge of 0, it has 3 N at 1.55 to 1.58 Å, where Al had 4 N at 1.86 to 1.91 Å (of which 1 N is now 2.85 Å away), and one N atom has moved 0.8 Å away from the defect's site. At a charge of −1, with one unpaired electron and 77% of the atoms' spin on one N, it has 2 N at 1.49 Å, where Al had 4 N at 1.86 to 1.91 Å (of which 2 N are now 2.73 to 2.90 Å away), and lies 0.5 Å off the site, and one N atom has moved 0.8 Å away from the defect's site. At a charge of −2, it has 1 N at 1.29 Å, where Al had 4 N at 1.86 to 1.91 Å (of which 3 N are now 3.13 to 3.72 Å away), and lies 2.0 Å off the site.", "At a charge of 0 the defect can capture an electron from the conduction-band bottom, which frees 2.67 eV. The atoms then move, by 4.1 amu^½ Å in mass-weighted distance, and give 2.66 eV to phonons, so the emission peaks at 0.01 eV. Of that relaxation, 0.21 eV is the correction for the cell's size, mostly for the ions' polarisation beyond it. The motion and its forces are only those within the cell. By the forces that set off that motion, the phonons' mean energy is 40 meV, and so the Huang–Rhys factor is 66. That makes the band 0.77 eV wide at half its height in the cold, and 0.95 eV at 300 K. The two states' parabolas cross 0.00 eV up, which is the classical barrier to capture without light. Any error in HSE06's gap passes into these energies. Stiff modes rule the phonons' mean energy, so the Huang–Rhys factor is a lower bound. By these energies so much of what the capture frees goes to phonons that it would hardly give light, so its peak and width are only for information. In our tests in GaN, this method's emission peaks were 0.15 to 0.9 eV too low.", "The size correction reaches 4.2 eV, so the energy at a charge of −3 and −4 is less sure. The charges 0 and −3 are stable by 0.10 eV at most, which is within this method's error, so they may not all be stable. Its structure at a charge of −3 and −4 isn't described here, and may differ by bonds that are broken or made. At a charge of −2 it has moved so far that it is really an interstitial beside a vacancy. Only the nearest neighbours are listed, so longer bonds may be left out. HSE06 often makes so wide a gap too narrow, by a few tenths of an eV or, in the widest, by over 2 eV, so levels may lie further from one edge or both than is given, and one just inside the true gap may be missed. The edges' error also passes into the formation energies of charged states, and of those with a shallow or localised carrier.", "The remaining notes are on the crystal's structure and ground state.", "The crystal lies 33 meV per atom above another structure of this formula, a measured one (COD 9008860) in space group P6_3mc."], "on_the_method": {"known_error": "This sort of defect wasn't checked systematically, but donors' levels deeper than 0.1 eV were 0.4 eV from measured ones on average, and anion vacancies' 0.6 eV; formation energies were 0.5 eV off for Schottky and Frenkel pairs, nearly all in halides, and a like calculation of neutral oxygen vacancies was 0.8 eV off."}}, "run_times": {"this_property": ["Our DFT code, r²SCAN single point (8 atoms, 90 k-points): 4 s on 4 vCPUs (AMD EPYC).", "Our DFT code, HSE06 single point with band energies (8 atoms, 54 k-points, bands at 1 k-point): 7 s on 16 vCPUs (AMD EPYC).", "Our DFT code, r²SCAN single point with band energies (8 atoms, 250 k-points, bands at 4 k-points): 5 s on 4 vCPUs (AMD EPYC).", "Our DFT code, r²SCAN DFPT Γ-point phonons, permittivity and Born charges with their ground state (8 atoms, 90 k-points, further k-points of its own for the field's response): 16 s on 4 vCPUs (AMD EPYC).", "pydefect, finite-size charge corrections, 34 runs: 1 to 4 s each on 4 vCPUs (AMD EPYC), summing to 87 s.", "Its runs, timed or not, include those on the perfect crystal, and any on an element, but not those behind its hull of competing phases."]}}